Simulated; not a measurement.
{"formula": "BaCo2Ga3", "space_group": "Cmcm", "property": "orbital make-up of the electronic states", "method": {"name": "r²SCAN, with Löwdin's projections of the states", "program": "our DFT code", "known_error": "In our tests on 61 crystals, our DFT code and VASP agreed within 0.05 eV on a centre and 1 point on a share nine times in ten, but another choice of orbitals often changes a share by 10 to 60% of itself, and typically moves a centre by 0.1 eV, or by 0.3 for an early metal's d and 0.7 for a metal's p."}, "notes": ["Our DFT code projects the states on free atoms' orbitals, made orthogonal by Löwdin's method, and our own script averages over energy, so counts and shares are approximate.", "A shell's centre is the mean energy of the middle 80% of its filled states, over all its element's atoms, and its marks are the means around their 10% and 90% points. Its count includes its share of the bonds, so a formally empty shell has one too.", "Energies are from the Fermi level, and states are counted down to −12 eV, or −17 for Ba 5p, Ga 4s and Ga 4p. A shell may have gaps between its marks, so its centre is a mean and needn't be a level. Weight in a distant band can pull a mark far out, and the centre too.", "Densities of states are of both spins, and are converged to about 5%, except beside narrow peaks and in dips. Those at the Fermi level are averaged over about 0.1 eV, so beside a steep edge they take in its tail.", "The rest of the states lies in shells that aren't named, such as most elements' outer s, or in no orbital, as between the atoms. Most metals' empty p shells aren't projected on, so their neighbours' counts and shares take in part of that weight.", "The empty d shell of Ba is projected on for the shares, and not for the counts.", "The d shell of Ba is wide enough to take in part of the neighbours' states, so its weight at the Fermi level can be too high.", "These states are calculated without spin–orbit coupling, which would split Ba 5p.", "The remaining notes are on the crystal's structure and ground state.", "r²SCAN puts the magnetic metals Cr, Fe and Co too low in energy beside many of their compounds, so one that has been made can seem unstable, most of all where that element is among its competing phases.", "r²SCAN can give a metal moments that are too large, or that the real one lacks, and can choose the wrong order."], "structure": {"cell": {"a": 10.636, "b": 8.096, "c": 5.006}, "sites": [["Ba", "4c", 0, 0.1499, 0.25], ["Co", "8e", 0.2995, 0, 0], ["Ga", "4c", 0, 0.567, 0.25], ["Ga", "8g", 0.2011, 0.7713, 0.25]], "relaxed_in": "r²SCAN", "starting_structure": "a calculated one from the Alexandria database"}, "values": {"filled_shells": {"Ba 5p": {"electrons_per_atom": 5.9, "centre_eV": -13.64, "lower_mark_eV": -14.3, "upper_mark_eV": -12.1}, "Co 3d": {"electrons_per_atom": 7.8, "centre_eV": -2.23, "lower_mark_eV": -3.9, "upper_mark_eV": -0.7}, "Ga 4s": {"electrons_per_atom": 1.2, "centre_eV": -6.75, "lower_mark_eV": -9.4, "upper_mark_eV": -2.8}, "Ga 4p": {"electrons_per_atom": 2.5, "centre_eV": -3.18, "lower_mark_eV": -8.3, "upper_mark_eV": -0.7}}, "states_at_the_fermi_level_per_eV_per_atom": 0.51, "mean_states_per_eV_per_atom_in_ranges_from_the_fermi_level": {"−1.5 to 0 eV": 0.8, "−0.3 to 0 eV": 0.58, "0 to 0.3 eV": 0.43, "0 to 1.5 eV": 0.55}, "shares_at_the_fermi_level_percent": {"Co 3d": 51, "Ga 4p": 27, "Ba 5d": 15, "Ga 4s": 2, "the rest": 5}, "states_at_the_fermi_level_per_eV_per_atom_of_its_element": {"Ba 5d": 0.44, "Co 3d": 0.78, "Ga 4s": 0.022, "Ga 4p": 0.28}}, "ground_state": {"method": "r²SCAN", "program": "our DFT code", "energy_above_hull_meV_per_atom": 46, "magnetic_order": "antiferromagnetic"}, "notes_on_the_results": {"notes": ["Within 1.5 eV of the Fermi level the density of states, per eV and atom and averaged over about 0.1 eV, is highest (1.09) at −0.85 eV. Within 1.5 eV of the Fermi level it is lowest (0.25) at the upper end of that range."]}, "run_times": {"this_property": ["Our DFT code, r²SCAN single point with density of states, 2 runs (24 atoms, 140 k-points, 728-point k-mesh for the density of states, spin-polarised): 3.7 to 4.0 min each on 16 vCPUs (AMD EPYC).", "Of these, the runs added for the analysis of the shells (methods run: r²SCAN) used 59 vCPU-minutes.", "Of these, the runs added for the analysis of the Fermi level (methods run: r²SCAN) used 63 vCPU-minutes.", "A calculation may also rest on runs that weren't added for it."]}}